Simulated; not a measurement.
{"material": "amorphous SiO₂/largely crystalline HfO₂ with an oxide layer of 75% Lu and 25% Sr", "family": "dipole layers between amorphous silica and largely crystalline hafnia", "design": {"dopant": "Lu", "codopant": "Sr", "share": 25}, "added_cations_1e14_per_cm2": {"Lu": 5.44, "Sr": 1.81}, "method": "Learned potentials made this structure. NEP89 quenched the two films, and PET-MAD relaxed them, and then, with every mass set to 25 u, melted the middle of the stack at 5000 K, held it at 3200 K for 4.5 ps, cooled it to 1400 K in 9 ps and then to 100 K, and relaxed it. r²SCAN at 500 eV (PAW, Γ point, dipole correction) then relaxed it for up to 12 steps, towards 0.12 eV/Å. Atoms tagged 0 stayed where the potentials put them, and those tagged 2 moved as one body. The undoped stacks' and crystalline oxides' values were calculated beforehand in the DFT code, with the same PAW files. A threshold shift is the vacuum step of a blank, which is the same stack with a layer of HfO₂, less this stack's.", "check_against_measurements": "This method missed its check: for six elements, differences between mean shifts were 0.32 V off, where 0.25 was allowed and predicting no change gives 0.44. That supports a large change's direction, and not its size. The other quantities are unchecked. No measured shift was compared for Lu. Measured with Sr alone, in other stacks: the most negative of five caps of unknown dose (Kirsch et al., Applied Physics Letters, 2008), whose shifts were 0.25 to 0.6 V in size (Sivasubramani et al., VLSI Symposium 2007).", "limits": "There is no silicon channel, gate metal or fixed charge, and the layer was put at the interface by hand. The potentials have no explicit long-range electrostatics. PET-MAD's energies favour large dipoles more than r²SCAN's do, so it probably exaggerates differences between layers. The slab's free faces can set its gap. The melt's height is fixed by an assumed volume for each oxide, which the added thickness mostly repeats.", "note": "This is one small glass. Its step scatters from glass to glass by 0.6 to 1.2 V, depending on the layer, so only the mean of many is a prediction. A state's shares are as the DFT code divides it among the atoms, and another division would give other shares.", "zero_of_the_shifts": "The blank only adds HfO₂ to HfO₂, which should shift nothing, yet its vacuum step lies 0.26 ± 0.05 V from that of the stack with no layer, for an unknown cause. So the zero of these shifts is unsure by about that much, and those from the blank were mostly more negative than the measured ones.", "threshold_shift_of_all_cells_V": {"mean": -0.418, "standard_error": 0.079, "cells": 126, "mean_from_the_stack_with_no_layer": -0.154}, "r2SCAN": {"vacuum_step_hafnia_less_silica_eV": -0.656, "slab_gap_eV": 4.124, "highest_filled_state_shares": {"O": 0.95, "Si": 0.0, "Hf": 0.05, "Lu": 0.0, "Sr": 0.0}, "lowest_empty_state_shares": {"O": 0.63, "Si": 0.07, "Hf": 0.17, "Lu": 0.08, "Sr": 0.05}, "threshold_shift_V": -0.962, "largest_force_left_eV_per_angstrom": 0.117, "dopants": {"Lu": {"effective_coordination_number": 5.38, "oxygen_bond_angstrom": 2.233, "share_of_its_oxygens_on_Si": 0.52, "share_of_its_oxygens_on_Hf": 0.44}, "Sr": {"effective_coordination_number": 5.15, "oxygen_bond_angstrom": 2.602, "share_of_its_oxygens_on_Si": 0.54, "share_of_its_oxygens_on_Hf": 0.38}}, "Si_O_Si_bridges": 42, "oxygens_on_one_Si": 12, "O_O_bonds": 0}, "structure_from_the_learned_potentials": {"cell_angstrom": [10.5, 10.5, 29.0], "elements": "O O O O Si O Si O O O O O Si O O Si Si Si O Si Si O O O Si O Si O O Si O O O Si O O O O O Si Si O O Si O O O O O Si Si O O O O O O Si Si O Si O O O Si Si O O Si O O Si O O Hf Hf O O O O O O O O O Hf Hf O Hf O Hf Hf Hf Hf O O Hf O Hf O O O O O O O O Hf Hf O Hf Hf Hf O O O Hf O O O O O O Hf O Hf O O O O O O Hf Hf O O O Hf O O O O Hf Hf O O O Lu Lu Lu O O O O O O Sr Lu Lu Lu O Sr O", "tags": "1011000011011110101110010000111011011111000100010111010000001110010100101121121211222112121112222122121112122222112222212112111112122121111222121111111111111111111", "positions_angstrom": [[3.655, 8.04, 10.511], [8.443, 6.073, 7.838], [7.134, 6.102, 14.919], [5.197, 10.012, 11.792], [9.724, 2.888, 8.32], [2.887, 0.908, 8.024], [4.263, 3.494, 6.992], [10.034, 6.24, 5.828], [0.566, 9.209, 10.265], [2.71, 10.48, 11.358], [4.219, 4.968, 6.325], [9.614, 6.497, 10.33], [3.469, 1.841, 9.272], [5.243, 5.976, 10.257], [9.033, 0.068, 11.285], [7.697, 0.242, 5.849], [5.449, 3.416, 16.633], [8.454, 5.959, 6.205], [6.986, 1.574, 11.299], [2.818, 4.032, 11.213], [6.58, 5.686, 11.051], [3.634, 6.554, 8.187], [2.22, 6.694, 6.022], [9.082, 1.979, 9.509], [1.938, 1.7, 6.938], [7.77, 4.581, 5.615], [6.352, 8.117, 6.109], [4.83, 7.526, 5.964], [7.612, 4.883, 10.069], [5.935, 0.418, 10.689], [9.504, 2.499, 12.104], [3.028, 2.708, 6.236], [8.899, 8.766, 8.938], [8.914, 5.485, 9.263], [8.655, 2.882, 7.132], [7.297, 7.128, 11.409], [3.497, 8.596, 13.146], [4.198, 3.66, 11.919], [2.44, 2.536, 10.386], [8.678, 1.639, 11.038], [7.491, 9.409, 8.492], [9.236, 10.458, 5.406], [0.541, 7.594, 7.923], [10.296, 9.618, 11.675], [6.641, 9.567, 5.377], [3.904, 3.24, 8.584], [10.012, 4.357, 8.954], [6.728, 9.893, 9.781], [6.643, 8.289, 7.692], [3.79, 6.568, 9.816], [7.645, 5.165, 13.746], [0.524, 10.376, 12.9], [7.672, 0.173, 7.483], [8.947, 5.807, 12.835], [0.144, 10.117, 7.69], [0.609, 8.67, 5.522], [5.844, 3.1, 6.821], [0.024, 8.908, 8.771], [0.727, 7.261, 6.323], [7.322, 1.73, 5.297], [8.894, 6.991, 11.701], [1.58, 3.972, 12.252], [2.758, 5.435, 10.387], [1.306, 0.767, 5.765], [0.179, 10.134, 6.06], [3.689, 9.256, 11.672], [0.671, 2.4, 7.738], [9.641, 8.262, 12.292], [3.73, 6.478, 6.589], [7.495, 7.1, 5.563], [4.817, 1.203, 9.848], [7.357, 3.101, 6.203], [7.693, 6.758, 18.299], [7.372, 1.376, 19.246], [7.283, 7.058, 23.275], [0.669, 3.732, 19.409], [10.249, 7.15, 17.744], [8.431, 1.808, 23.703], [4.008, 3.671, 17.514], [8.757, 3.559, 21.89], [4.722, 9.242, 15.721], [7.709, 9.214, 16.673], [3.18, 5.304, 23.7], [0.783, 3.555, 21.697], [0.744, 8.807, 23.655], [0.836, 0.214, 19.547], [6.361, 0.136, 16.128], [8.432, 8.806, 23.703], [8.846, 1.789, 18.123], [6.031, 3.56, 21.69], [3.668, 8.671, 17.583], [3.651, 1.41, 18.172], [0.775, 6.872, 19.61], [7.283, 3.558, 23.276], [3.186, 8.811, 23.699], [5.99, 8.809, 23.644], [4.622, 8.81, 22.17], [6.412, 0.865, 14.3], [9.874, 8.808, 22.181], [3.185, 1.808, 23.699], [7.413, 8.914, 19.615], [3.502, 3.558, 21.882], [4.63, 1.493, 19.965], [2.378, 7.169, 18.367], [10.406, 8.756, 19.952], [3.507, 7.059, 21.89], [2.53, 10.066, 18.65], [4.622, 1.81, 22.169], [7.286, 0.057, 23.276], [0.741, 1.81, 23.658], [9.874, 1.809, 22.182], [2.036, 3.557, 23.28], [6.066, 0.018, 19.687], [10.26, 5.577, 15.392], [8.755, 7.061, 21.885], [5.986, 5.309, 23.647], [2.036, 7.058, 23.28], [6.033, 7.057, 21.688], [0.785, 7.061, 21.696], [8.076, 1.354, 16.399], [3.506, 0.061, 21.883], [4.924, 5.504, 19.98], [5.459, 1.831, 16.957], [2.04, 0.058, 23.281], [10.116, 1.876, 19.997], [6.1, 7.145, 19.518], [4.96, 3.603, 15.071], [1.515, 4.776, 17.694], [2.134, 5.2, 20.042], [0.738, 5.312, 23.648], [3.374, 1.584, 13.74], [8.428, 5.311, 23.699], [4.619, 5.308, 22.172], [3.492, 5.392, 18.601], [5.99, 1.811, 23.643], [4.826, 8.69, 20.0], [10.035, 5.372, 20.037], [1.308, 6.335, 16.358], [5.059, 10.214, 17.937], [8.758, 0.058, 21.89], [0.784, 0.057, 21.7], [6.033, 0.057, 21.69], [8.782, 8.584, 18.174], [9.87, 5.311, 22.175], [2.348, 8.25, 16.019], [9.593, 3.648, 17.971], [8.297, 3.786, 14.258], [8.464, 5.329, 16.847], [10.418, 4.244, 13.611], [5.325, 2.446, 13.297], [6.495, 4.934, 12.532], [2.83, 1.11, 16.33], [1.907, 2.081, 19.009], [0.795, 2.524, 14.437], [9.934, 0.013, 18.11], [4.816, 6.968, 17.797], [9.034, 1.238, 14.251], [1.704, 1.624, 12.377], [2.66, 3.053, 15.363], [3.013, 10.014, 14.731], [2.66, 5.362, 15.284], [4.641, 6.824, 14.704], [6.693, 4.228, 17.132]]}, "structure_after_r2SCAN": {"cell_angstrom": [10.5, 10.5, 29.0], "elements": "O O O O Si O Si O O O O O Si O O Si Si Si O Si Si O O O Si O Si O O Si O O O Si O O O O O Si Si O O Si O O O O O Si Si O O O O O O Si Si O Si O O O Si Si O O Si O O Si O O Hf Hf O O O O O O O O O Hf Hf O Hf O Hf Hf Hf Hf O O Hf O Hf O O O O O O O O Hf Hf O Hf Hf Hf O O O Hf O O O O O O Hf O Hf O O O O O O Hf Hf O O O Hf O O O O Hf Hf O O O Lu Lu Lu O O O O O O Sr Lu Lu Lu O Sr O", "tags": "1011000011011110101110010000111011011111000100010111010000001110010100101121121211222112121112222122121112122222112222212112111112122121111222121111111111111111111", "positions_angstrom": [[3.657, 8.157, 10.322], [8.443, 6.073, 7.838], [7.112, 5.786, 14.958], [5.094, 10.159, 11.716], [9.724, 2.888, 8.32], [2.887, 0.908, 8.024], [4.263, 3.494, 6.992], [10.034, 6.24, 5.828], [0.601, 9.101, 10.265], [2.71, 10.65, 10.94], [4.219, 4.968, 6.325], [9.654, 6.484, 10.324], [3.47, 1.82, 9.29], [5.276, 6.108, 10.168], [9.139, -0.011, 11.309], [7.697, 0.242, 5.849], [5.335, 2.988, 16.485], [8.454, 5.959, 6.205], [7.094, 1.505, 11.265], [2.875, 4.033, 11.212], [6.576, 5.812, 10.995], [3.634, 6.554, 8.187], [2.22, 6.694, 6.022], [9.103, 1.888, 9.435], [1.938, 1.7, 6.938], [7.77, 4.581, 5.615], [6.352, 8.117, 6.109], [4.83, 7.526, 5.964], [7.609, 4.926, 10.081], [5.962, 0.455, 10.621], [9.678, 2.397, 11.946], [3.028, 2.708, 6.236], [8.902, 8.78, 8.946], [8.918, 5.492, 9.262], [8.655, 2.882, 7.132], [7.351, 7.231, 11.313], [3.254, 8.698, 12.848], [4.245, 3.576, 11.887], [2.432, 2.608, 10.34], [8.754, 1.537, 10.963], [7.491, 9.409, 8.492], [9.236, 10.458, 5.406], [0.541, 7.594, 7.923], [10.379, 9.499, 11.688], [6.641, 9.567, 5.377], [3.904, 3.24, 8.584], [10.012, 4.357, 8.954], [6.725, 9.847, 9.795], [6.643, 8.289, 7.692], [3.792, 6.629, 9.79], [7.555, 5.036, 13.631], [0.697, 10.206, 12.882], [7.672, 0.173, 7.483], [8.857, 5.753, 12.781], [0.144, 10.117, 7.69], [0.609, 8.67, 5.522], [5.844, 3.1, 6.821], [0.024, 8.908, 8.771], [0.727, 7.261, 6.323], [7.322, 1.73, 5.297], [8.906, 6.965, 11.684], [1.634, 3.958, 12.254], [2.83, 5.493, 10.47], [1.306, 0.767, 5.765], [0.179, 10.134, 6.06], [3.597, 9.39, 11.444], [0.671, 2.4, 7.738], [9.701, 8.177, 12.338], [3.73, 6.478, 6.589], [7.495, 7.1, 5.563], [4.937, 1.302, 9.734], [7.357, 3.101, 6.203], [7.477, 6.316, 18.131], [7.144, 0.924, 19.024], [7.043, 6.593, 23.027], [0.488, 3.265, 19.151], [10.004, 6.675, 17.539], [8.191, 1.343, 23.455], [3.905, 3.248, 17.364], [8.517, 3.094, 21.642], [4.422, 8.869, 15.491], [7.444, 8.755, 16.499], [2.941, 4.839, 23.452], [0.543, 3.09, 21.449], [0.504, 8.342, 23.407], [0.611, -0.232, 19.316], [6.151, -0.304, 15.9], [8.192, 8.341, 23.455], [8.626, 1.348, 17.922], [5.792, 3.095, 21.442], [3.44, 8.273, 17.352], [3.448, 0.987, 17.968], [0.539, 6.418, 19.392], [7.043, 3.093, 23.028], [2.947, 8.346, 23.451], [5.751, 8.344, 23.396], [4.383, 8.345, 21.922], [6.282, 0.515, 14.121], [9.635, 8.343, 21.933], [2.946, 1.343, 23.451], [7.181, 8.466, 19.415], [3.262, 3.093, 21.634], [4.419, 1.04, 19.744], [2.127, 6.739, 18.098], [10.162, 8.304, 19.719], [3.267, 6.594, 21.642], [2.31, 9.642, 18.413], [4.382, 1.345, 21.921], [7.046, -0.408, 23.028], [0.502, 1.344, 23.41], [9.634, 1.344, 21.934], [1.796, 3.092, 23.032], [5.847, -0.436, 19.455], [10.111, 5.244, 15.211], [8.515, 6.596, 21.637], [5.746, 4.844, 23.399], [1.796, 6.593, 23.032], [5.793, 6.592, 21.44], [0.545, 6.596, 21.448], [7.899, 0.87, 16.194], [3.266, -0.404, 21.635], [4.682, 5.066, 19.732], [5.261, 1.387, 16.7], [1.801, -0.407, 23.033], [9.893, 1.421, 19.752], [5.861, 6.697, 19.294], [4.838, 3.319, 14.957], [1.41, 4.247, 17.356], [1.896, 4.769, 19.75], [0.498, 4.847, 23.4], [3.164, 1.383, 13.638], [8.189, 4.846, 23.451], [4.38, 4.843, 21.924], [3.284, 4.979, 18.33], [5.75, 1.346, 23.395], [4.574, 8.235, 19.742], [9.815, 4.908, 19.777], [1.14, 6.038, 16.166], [4.833, 9.795, 17.708], [8.519, -0.407, 21.642], [0.545, -0.408, 21.452], [5.794, -0.408, 21.442], [8.55, 8.15, 17.984], [9.63, 4.846, 21.927], [1.998, 7.971, 15.831], [9.459, 3.17, 17.72], [8.114, 3.554, 13.875], [8.358, 4.932, 16.738], [10.317, 4.07, 13.395], [5.096, 2.083, 13.23], [6.352, 5.17, 12.491], [2.543, 0.835, 16.163], [1.71, 1.624, 18.846], [0.629, 2.384, 14.305], [9.704, -0.44, 17.889], [4.594, 6.549, 17.536], [8.81, 1.118, 14.092], [1.602, 1.605, 12.234], [2.431, 2.867, 15.347], [2.606, 9.75, 14.57], [2.605, 5.153, 15.181], [4.652, 6.414, 14.622], [6.649, 3.684, 16.99]]}, "run_times": ["melt and quench of 2 cells with the learned potential PET-MAD, 64 runs (163 atoms): 2,035 to 5,457 s each on 4 vCPUs (AMD EPYC, Intel Xeon).", "r²SCAN relaxation, 127 runs (163 atoms): 138 to 1,285 s each on 16 vCPUs (AMD EPYC, Intel Xeon).", "HSE06 single point, 4 runs (163 atoms): 678 to 1,212 s each on 16 vCPUs (Intel Xeon)."]}